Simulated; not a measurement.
{"formula": "KTlRhF6", "space_group": "P312", "property": "band gap", "method": {"name": "HSE06, without phonons or spin–orbit coupling", "program": "dft", "known_error": "In our one test on a magnet of a 4d or 5d metal HSE06's gap was about 2 eV wider than the measured one, and in 44 magnetic insulators of 3d metals it missed by 0.7 eV on average."}, "notes": ["Whether the gap is direct is judged in the zone of the magnetic cell, which is twice as large as the crystal's primitive cell and folds its bands.", "Spin–orbit coupling, which is left out, may narrow or close this gap.", "In our tests on 202 insulators with thallium, it took 0.15 eV off the gap in the median, and up to 1.0.", "An atomic sphere holds only a third to three quarters of a 4d or 5d ion's spin.", "The remaining notes are on the crystal's structure and ground state.", "The magnetic orders were compared without spin–orbit coupling, which is strong on Rh, and can change which is lowest.", "r²SCAN can choose the wrong magnetic order, or give one to a crystal that really has none."], "structure": {"cell": {"a": 6.151, "c": 5.02}, "sites": [["K", "1a", 0, 0, 0], ["Tl", "1d", "1/3", "2/3", 0.5], ["Rh", "1f", "2/3", "1/3", 0.5], ["F", "6l", 0.4024, 0.0729, 0.7152]], "relaxed_in": "r²SCAN", "starting_structure": "a calculated one from the Alexandria database"}, "values": {"band_gap_eV": 0.85, "gap_type": "indirect", "least_direct_gap_eV": 1.02, "band_gap_with_spin_orbit_eV": null, "sizes_of_the_largest_moments_within_atomic_spheres_μB": {"Rh": 0.2, "Tl": 0.18}}, "ground_state": {"method": "r²SCAN", "program": "dft", "energy_above_hull_meV_per_atom": 66, "band_gap_eV": 0.29, "band_gap_with_spin_orbit_eV": 0.21, "magnetic_order": "antiferromagnetic"}, "notes_on_the_results": {"notes": ["HSE06 with spin–orbit coupling isn't set up here for magnets. The change that the coupling makes in r²SCAN would leave a gap of 0.77 eV, but what it does to this partly filled shell there needn't hold in HSE06."]}, "run_times": {"this_property": ["HSE06 single point with band energies, 2 runs (18 atoms, 32 k-points, spin-polarised): 2.0 min (bands at 2 k-points) and 3.7 min (bands at 3 k-points) on 16 vCPUs (Intel Xeon).", "PBEsol+U single point (18 atoms, 12 k-points, spin-polarised): 13 s on 4 vCPUs (Intel Xeon).", "HSE06 single point (18 atoms, 32 k-points, spin-polarised): 18 s on 16 vCPUs (AMD EPYC).", "Together these used 97 vCPU-minutes."]}}